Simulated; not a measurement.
{"formula": "Cs2AgCrBr6", "space_group": "Fm-3m", "property": "magnetic ground state among collinear orders", "method": {"name": "r²SCAN+U+rVV10 (U = 1 eV on Cr)", "program": "dft", "known_error": "On oxides and halides with a U in our tests, it told rightly whether a magnet has a net moment or is an antiferromagnet in 158 of 184, missed measured ordered moments by 0.3 μB on average, and gave an order to 10 of 11 that really have none. Its competing phases and elements may have used any of our builds. Put on one zero, their energies agreed within 0.13 meV per atom in nine of ten, but about one magnetic run in fifty ended in another state."}, "notes": ["The moments are spins alone, and a site's is that within a sphere whose radius is about 0.4 of its atom's shortest bond.", "In our tests on five chlorides and bromides, the gap in r²SCAN with a U was up to 1.5 eV too narrow."], "caution": "Some of these results are doubtful; see the notes after them.", "values": {"magnetic_order": "antiferromagnetic", "kind_of_order_is_decided_in_this_method": true, "net_moment_μB_per_formula_unit": 0.0, "site_moments_μB": {"Cr": [2.99, -2.99]}, "list_of_orders": [{"order": "the ground state's order (spins opposed in 2/3 of the Cr–Cr pairs at 7.55 Å)", "energy_meV_per_magnetic_atom": -11.1}, {"order": "spins opposed in half of the Cr–Cr pairs at 7.55 Å", "energy_meV_per_magnetic_atom": -9.5}, {"order": "parallel spins", "energy_meV_per_magnetic_atom": 0}, {"order": "no moments", "energy_meV_per_magnetic_atom": 3610}]}, "structure": {"cell": {"a": 10.682}, "sites": [["Cs", "8c", 0.25, 0.25, 0.25], ["Ag", "4a", 0, 0, 0], ["Cr", "4b", 0.5, 0.5, 0.5], ["Br", "24e", 0.2625, 0, 0]], "relaxed_in": "r²SCAN+U+rVV10 (U = 1 eV on Cr)", "starting_structure": "a calculated one from the Alexandria database"}, "ground_state": {"method": "r²SCAN+U+rVV10", "program": "dft", "energy_above_hull_meV_per_atom": 3}, "notes_on_the_results": {"notes": ["By their coarse meshes of k-points, the list's energies can be several meV off.", "Spins are opposed in 2/3 of the Cr–Cr pairs at 7.55 Å and in none at 10.68 Å. The spins form alternating (100) layers, 5.3 Å apart. With its spins parallel, the net moment is 3.00 μB per formula unit, which counts the spin outside the spheres too.", "This is the lowest state found from four collinear starts. The list's distances and energies, per Cr, are from rougher runs with fewer k-points, on the structure relaxed from parallel spins. With the full k-points, and relaxed only where that promised a gain, this state lies 10.8 meV per Cr below parallel spins. Relaxing this order promised next to no gain, so its structure is the one to which the parallel start relaxed. In the list, the state at +3610 is a metal."]}}